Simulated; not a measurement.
{"title": "Selective deposition: binding and first reactions of Mo(MeCp)(CO)₂(NO) [dicarbonyl(methylcyclopentadienyl)(nitrosyl)molybdenum] on amorphous TiO₂ with 4.1 OH per nm²", "notation": "A star marks what is bound to the surface. MeCp is methylcyclopentadienyl, CO is carbonyl and NO is nitrosyl.", "series": [{"series": "Selective deposition: Mo(MeCp)(CO)₂(NO) [dicarbonyl(methylcyclopentadienyl)(nitrosyl)molybdenum] on each surface", "what_changes": "the surface"}, {"series": "Selective deposition: each precursor on amorphous TiO₂ with 4.1 OH per nm²", "what_changes": "the precursor"}], "method": {"slab": "The slab is a free film of fixed area, which a learned potential quenched from the melt and r²SCAN+rVV10 relaxed. Its lower part is held, and its back is bare. r²SCAN+rVV10 chose the places of three split water molecules on top, and found none of the potential's annealed forms lower. For this record DFT relaxed all but the 47 held atoms of the slab's 117 (Ti₃₆H₆O₇₅), in a periodic cell of 13.00 by 13.00 Å at 120° (1.46 nm²) that is 32.5 Å high.", "dft": "Plane-wave PAW DFT, with a cutoff of 540 eV (around which the plane waves fade out), the Γ point alone, Gaussian smearing of 0.01 eV and a dipole correction. Each gas is one molecule in a box, at the same cutoff. Structures were converged on r²SCAN+rVV10's own forces, to 0.03 eV/Å unless a doubt says otherwise, by our optimiser, in which a learned potential only chooses the next point. Each energy is then a single point with a search for lower electronic states, magnetic ones included. The values in HSE06-D3(BJ), optB88-vdW, rev-vdW-DF2 and ωB97M-V are such single points on r²SCAN+rVV10's structures, and not those methods' own minima or saddles. ωB97M-V was run only where r²SCAN+rVV10 gives the slab a gap of over 1.2 eV in all the states concerned.", "search_for_poses": "Poses of the whole molecule were proposed by the learned potential PET-MAD-S 1.6.0 and another learned potential, from 240 starts and by brief heating. DFT relaxed 7 of the lowest. The bound state is the lowest that stayed whole, of those and of the reactions' own starts, and a lower one may exist.", "search_for_reactions": "The sorts of reaction were chosen by rule, from the molecule's groups and the face's sites. Each was searched with the potential PET-MAD (PET-MAD-S 1.6, learned from r²SCAN without spin), with D3(BJ) added, from many docked starts at a few sites of each kind and from the lowest poses, by climbing from half-made bonds and by driving them. A second search with a learned potential proposed further paths. DFT followed the likeliest paths of the likeliest sorts, going by their tops and by how firmly their products are held. A product is its own path's, and a lower one may lie at another site. A saddle has a negative curvature in DFT, and was followed down on both sides. No barrier was searched for between the gas, the bound state and a path's own start. A lower path, or another reaction altogether, may exist.", "warnings": "The optimiser's points go through the program's interface for dynamics, which can warn of a trajectory's energy whenever the search jumps to an unrelated structure. A real change of electronic state at a given structure shows against its single point, and is then listed as a doubt.", "states": "All of these are r²SCAN+rVV10's, unless a key names another method. An atom's number is its place in the cell, and a bonded neighbour is any atom within about 1.3 times the sum of the covalent radii, which at a saddle can be a mere contact. Energies count from the surface before the step, with any arriving gas far away. An imaginary wavenumber is from DFT's curvature along a direction that the optimiser's model gave, so its size is a lower limit. A slab's gap and edges are those of the whole thin slab at its k-points, surface states and underside included, so they aren't the material's own. Where a molecule has no bound empty level, its LUMO is a state of its box. The dipole is the whole cell's, and is positive where its positive end is on top. Lists of vibrations hold the other atoms still, and so can give a smaller imaginary one. Positions are those of the molecule and the atoms that hold it, with the vacuum along +z."}, "known_errors": ["This method's transition states missed our check against measurements: r²SCAN+rVV10 put 18 of 19, mostly of small molecules on silicon and metals, lower against the gas than experiments do, and was off by 0.38 eV on average (76% of their mean size, or 3.7 decades in a rate at 250 °C), and rev-vdW-DF2 by 0.30 eV (59%). A second check judged r²SCAN+rVV10's mean errors by pass marks that we fixed beforehand. Its measurements are mostly of small molecules, and its desorptions mostly of weakly bound ones, near 200 K. The 55 free-energy barriers to desorption from metals were 22% off, mostly too high, which passes, but is no better than guessing one value for all (rev-vdW-DF2 was 30% off, mostly too low, and misses). Without Au and Ag r²SCAN+rVV10's error is 32%, which would miss. The 31 on bare oxides and graphite were 18% off, which passes (rev-vdW-DF2 was 29% off, and misses). The 20 prefactors of desorption were 1.5 decades off, mostly too high, which only just passes, but is no better than guessing one value for all. The 16 free-energy barriers to a first reaction on metals were 26% off, mostly too low, which misses (rev-vdW-DF2 was 26% off, mostly too low, and misses). The 14 free-energy barriers to a layer's decomposition on metals were 51% off, mostly too high, which misses, and is no better than guessing one value for all (rev-vdW-DF2 was 50% off, and misses). The worst was four times too high, in a perfect layer that left its fragments no free site, and 3 more layers gave no value. The 10 chances that a precursor reacts at a collision were 4.2 decades off, too high in 8, which misses, and is no better than guessing one value for all (rev-vdW-DF2 was 4.0 decades off, too high in 8, and misses). About half of those references are our estimates from the dose that saturates a face, whereas the calculation is for its best site. The 12 chances that H₂ or CH₄ reacts at a collision with a metal were 1.6 decades off, too high in 12, which passes (rev-vdW-DF2 was 1.0 decades off, too high in 10, and passes). The 43 full layers' densities were 27% off, which misses. On metals the outcome was right for 42 of 43 molecules that react on heating, and 18 of 27 that leave whole, which misses. Another 5 of its slowest cases hadn't ended. No rate was checked for a precursor of Mo, Ru or Hf, on a native oxide, or for any precursor on a layer.", "In r²SCAN+rVV10, 39 bound states moved by 0.02 eV on average (1% of the binding), and by 0.2 eV at most. The tops of 34 fastest reactions moved by 0.11 eV (11% of the barrier): four were lower by 0.1 to 0.5 eV, and three were higher, the worst by 0.8 and 1.2 eV. Once a slower reaction's top fell by 0.5 eV, which made it the fastest. Both searches share their potentials and their rules for sites, so they can miss the same path.", "Outside the rates, energies are electronic ones, extrapolated to no smearing, with no zero-point, thermal or entropy terms and no spin–orbit coupling. They hold for this slab and coverage, and the slab's size wasn't varied for this case.", "The face is one ideal slab, without steps, defects or impurities other than any that its description names, and it carries one such molecule in each cell.", "These are calculated steps on ideal slabs, and no forecast of whether or where a film grows, even where the methods agree. A rule that we built on such steps called 22 of 50 published cases of selective deposition rightly (44%), where always saying “no selectivity” gets 25."], "doubts": ["Some of these results are doubtful; see the notes after them."], "binding": {"value": {"quantity": "adsorption energy, which is negative where it binds. With its sign turned it's the barrier to desorption, if none lies in the way of adsorption", "eV": {"r²SCAN+rVV10": -1.01, "HSE06-D3(BJ)": -1.21, "optB88-vdW": -1.12, "rev-vdW-DF2": -0.8, "ωB97M-V": -1.14}, "agreement": "The slab's 5 methods with dispersion agree on the sign, and span 0.41 eV, or 41% of r²SCAN+rVV10's value."}, "relaxed_poses_above_the_lowest_in_r²SCAN+rVV10_eV": "0.00, 0.02, 0.03, 0.05, 0.17, 0.19, 0.88. These are the relaxations' own energies, before any search for a lower magnetic state.", "held_by": "1 bond between its O and the face's Ti", "shortest_distances_Å": {"its O to the face's Ti": 2.26}, "states": {"the surface alone": {"bonded_neighbours_Å": {"Ti100": "O11 1.80, O115 1.81, O89 1.87, O71 1.91, O50 2.20"}, "bader_charges_e": {"Ti100": 2.33}, "gap_eV": {"r²SCAN+rVV10": 3.22, "HSE06-D3(BJ)": 4.4}, "band_edges_from_the_vacuum_eV": {"r²SCAN+rVV10": {"highest_filled": -7.81, "lowest_empty": -4.6}, "HSE06-D3(BJ)": {"highest_filled": -8.55, "lowest_empty": -4.15}}, "dipole_e_Å": 0.3}, "the free molecule": {"bonded_neighbours_Å": {"Mo118": "N136 1.81, C134 1.98, C132 1.98, C123 2.35, C124 2.36, C122 2.37, C119 2.38, C120 2.40", "N136": "O137 1.17, Mo118 1.81", "O137": "N136 1.17"}, "bader_charges_e": {"Mo118": 1.51, "N136": -0.05, "O137": -0.44}, "homo_lumo_gap_eV": {"r²SCAN+rVV10": 2.92, "HSE06-D3(BJ)": 3.74}}, "the bound molecule": {"bonded_neighbours_Å": {"Ti100": "O115 1.81, O11 1.84, O89 1.87, O71 1.94, O50 2.20, O137 2.26", "Mo118": "N136 1.79, C134 1.98, C132 1.99, C123 2.34, C124 2.35, C122 2.36, C119 2.39, C120 2.42", "N136": "O137 1.20, Mo118 1.79", "O137": "N136 1.20, Ti100 2.26"}, "bader_charges_e": {"Ti100": 2.36, "Mo118": 1.57, "N136": -0.12, "O137": -0.56, "sum over the atoms from the gas": 0.05}, "gap_eV": {"r²SCAN+rVV10": 1.69, "HSE06-D3(BJ)": 2.62}, "dipole_e_Å": 0.68}}, "vibrations": {"method": "r²SCAN+rVV10, harmonic, with imaginary wavenumbers written as negative", "moving_atoms": "C8H7MoNO3", "zero_point_energy_less_the_reactants_eV": 0.03, "wavenumbers_per_cm": [3235, 3228, 3216, 3212, 3123, 3094, 3024, 2070, 2013, 1654, 1511, 1493, 1478, 1422, 1408, 1394, 1365, 1257, 1248, 1084, 1057, 1049, 1043, 985, 945, 922, 884, 859, 832, 811, 654, 644, 639, 621, 618, 593, 568, 468, 459, 446, 445, 399, 376, 342, 329, 314, 206, 187, 165, 123, 97, 90, 82, 64, 55, 49, 42, 34, 33, 19]}, "positions_Å": "O11 -1.18 9.08 13.92; O50 0.45 6.88 13.80; O71 -1.70 6.87 15.57; O89 1.34 9.03 15.20; Ti100 -0.35 8.24 15.34; O115 -0.89 9.20 16.78; Mo118 0.70 4.32 18.14; C119 1.68 2.54 19.40; C120 0.70 1.94 18.57; C121 -0.48 1.16 19.02; C122 1.09 2.18 17.21; C123 2.32 2.90 17.23; C124 2.69 3.13 18.58; H125 1.66 2.54 20.48; H126 -0.70 1.34 20.08; H127 -0.30 0.09 18.91; H128 -1.38 1.40 18.45; H129 0.57 1.82 16.34; H130 2.87 3.22 16.35; H131 3.57 3.65 18.93; C132 -1.28 4.31 18.06; O133 -2.43 4.27 18.00; C134 0.62 5.38 19.81; O135 0.61 5.98 20.78; N136 0.81 5.82 17.16; O137 0.95 6.85 16.56"}, "reactions": [{"sort": "exchange of its MeCp with the face's O–H", "equation": "O–H* + Mo(MeCp)(CO)₂(NO) → O–Mo(CO)₂(NO)* + MeCpH", "reacting_bonds": {"where_the_path's_search_began": "at an OH bonded to one Ti, with that group's own hydrogen", "bonds_to_form": ["H116–C122", "Mo118–O115"], "bonds_to_break": ["O115–H116"], "bonds_free_to_break_or_stay": ["Mo118–C119", "Mo118–C120", "Mo118–C122", "Mo118–C123", "Mo118–C124"]}, "outcome": "Two saddles were found on the path.", "values": [{"quantity": "barrier, from the bound molecule to the highest saddle", "eV": {"r²SCAN+rVV10": 1.09, "HSE06-D3(BJ)": 1.19, "optB88-vdW": 1.02, "rev-vdW-DF2": 1.03}, "agreement": "The slab's 4 methods with dispersion span 0.17 eV, or 16% of r²SCAN+rVV10's value."}, {"quantity": "energy of the highest saddle, from the reactants apart", "eV": {"r²SCAN+rVV10": 0.08, "HSE06-D3(BJ)": -0.01, "optB88-vdW": -0.1, "rev-vdW-DF2": 0.23}, "agreement": "The slab's 4 methods with dispersion disagree on the sign, and span 0.33 eV, about a value near zero."}, {"quantity": "reaction energy with all the products on the surface, from the reactants apart", "eV": {"r²SCAN+rVV10": -0.51, "HSE06-D3(BJ)": -0.59, "optB88-vdW": -0.77, "rev-vdW-DF2": -0.39}, "agreement": "The slab's 4 methods with dispersion agree on the sign, and span 0.38 eV, or 75% of r²SCAN+rVV10's value."}, {"quantity": "reaction energy with the by-product in the gas, from the reactants apart", "eV": {"r²SCAN+rVV10": 0.62, "HSE06-D3(BJ)": 0.55, "optB88-vdW": 0.45, "rev-vdW-DF2": 0.65}, "agreement": "The slab's 4 methods with dispersion agree on the sign, and span 0.20 eV, or 32% of r²SCAN+rVV10's value."}, {"quantity": "desorption energy of the by-product, which includes the surface's relaxation afterwards, with no barrier searched for", "eV": {"r²SCAN+rVV10": 1.13, "HSE06-D3(BJ)": 1.14, "optB88-vdW": 1.22, "rev-vdW-DF2": 1.04}, "agreement": "The slab's 4 methods with dispersion agree on the sign, and span 0.18 eV, or 16% of r²SCAN+rVV10's value."}], "notes": ["HSE06-D3(BJ)'s values are less sure, since the program warned of saddle 1 and the path's end (dispersion reference change)."], "states": [{"state": "the path's start", "is": "a minimum", "energy_eV": -0.79, "lengths_Å": {"H116–C122": 3.63, "Mo118–O115": 4.22, "O115–H116": 0.96, "Mo118–C119": 2.37, "Mo118–C120": 2.41, "Mo118–C122": 2.39, "Mo118–C123": 2.38, "Mo118–C124": 2.38}, "bonded_neighbours_Å": {"O115": "H116 0.96, Ti100 1.83", "H116": "O115 0.96", "Mo118": "N136 1.82, C134 1.95, C132 1.98, C119 2.37, C124 2.38, C123 2.38, C122 2.39, C120 2.41", "C119": "H125 1.08, C120 1.42, C124 1.42, Mo118 2.37", "C120": "C119 1.42, C122 1.43, C121 1.49, Mo118 2.41", "C122": "H129 1.08, C123 1.42, C120 1.43, Mo118 2.39", "C123": "H130 1.08, C124 1.42, C122 1.42, Mo118 2.38", "C124": "H131 1.08, C123 1.42, C119 1.42, Mo118 2.38"}, "bader_charges_e": {"O115": -1.14, "H116": 0.59, "Mo118": 1.54, "C119": -0.15, "C120": -0.11, "C122": -0.17, "C123": -0.13, "C124": -0.14, "sum over the atoms from the gas": 0.04}, "gap_eV": {"r²SCAN+rVV10": 1.39, "HSE06-D3(BJ)": 2.26}, "dipole_e_Å": 0.43, "other_bonds_since_the_reactants": "Ti28–O135 formed"}, {"state": "saddle 1", "is": "a saddle", "energy_eV": -0.09, "lengths_Å": {"H116–C122": 2.03, "Mo118–O115": 2.39, "O115–H116": 0.97, "Mo118–C119": 2.47, "Mo118–C120": 2.78, "Mo118–C122": 2.84, "Mo118–C123": 2.54, "Mo118–C124": 2.38}, "angles_deg": {"O115–H116–C122": 132, "Mo118–C122–H116": 65, "H116–O115–Mo118": 99, "C119–Mo118–O115": 99, "C120–Mo118–O115": 69, "C122–Mo118–O115": 64, "C123–Mo118–O115": 89, "C124–Mo118–O115": 114}, "imaginary_wavenumber_per_cm": 27, "bonded_neighbours_Å": {"O115": "H116 0.97, Ti100 1.87, Mo118 2.39", "H116": "O115 0.97", "Mo118": "N136 1.79, C134 1.96, C132 1.98, C124 2.38, C119 2.47, C123 2.54, O115 2.39", "C119": "H125 1.08, C124 1.42, C120 1.43, Mo118 2.47", "C120": "C122 1.40, C119 1.43, C121 1.49", "C122": "H129 1.09, C120 1.40, C123 1.43", "C123": "H130 1.08, C124 1.41, C122 1.43, Mo118 2.54", "C124": "H131 1.08, C123 1.41, C119 1.42, Mo118 2.38"}, "bader_charges_e": {"O115": -1.2, "H116": 0.59, "Mo118": 1.62, "C119": -0.18, "C120": -0.06, "C122": -0.15, "C123": -0.16, "C124": -0.14}, "gap_eV": {"r²SCAN+rVV10": 0.62, "HSE06-D3(BJ)": 1.38}, "dipole_e_Å": 0.03, "other_bonds_since_the_reactants": "Ti28–O135 formed"}, {"state": "intermediate 1", "is": "a minimum", "energy_eV": -0.17, "lengths_Å": {"H116–C122": 1.85, "Mo118–O115": 2.16, "O115–H116": 0.99, "Mo118–C119": 2.49, "Mo118–C120": 3.12, "Mo118–C122": 3.4, "Mo118–C123": 3.01, "Mo118–C124": 2.44}, "other_bonds_since_the_reactants": "Ti28–O135 formed"}, {"state": "saddle 2", "is": "a saddle", "energy_eV": 0.08, "lengths_Å": {"H116–C122": 1.34, "Mo118–O115": 2.1, "O115–H116": 1.26, "Mo118–C119": 2.56, "Mo118–C120": 3.09, "Mo118–C122": 3.23, "Mo118–C123": 2.91, "Mo118–C124": 2.47}, "angles_deg": {"O115–H116–C122": 158, "Mo118–C122–H116": 51, "H116–O115–Mo118": 99, "C119–Mo118–O115": 91, "C120–Mo118–O115": 65, "C122–Mo118–O115": 52, "C123–Mo118–O115": 71, "C124–Mo118–O115": 96}, "imaginary_wavenumber_per_cm": 1022, "bonded_neighbours_Å": {"O115": "Ti100 1.81, Mo118 2.10", "H116": "C122 1.34", "Mo118": "N136 1.81, C134 1.95, C132 1.97, C124 2.47, C119 2.56, O115 2.10", "C119": "H125 1.08, C120 1.39, C124 1.45, Mo118 2.56", "C120": "C119 1.39, C122 1.45, C121 1.49", "C122": "H129 1.08, H116 1.34, C120 1.45, C123 1.45", "C123": "H130 1.08, C124 1.39, C122 1.45", "C124": "H131 1.08, C123 1.39, C119 1.45, Mo118 2.47"}, "bader_charges_e": {"O115": -1.15, "H116": 0.42, "Mo118": 1.63, "C119": -0.17, "C120": -0.02, "C122": -0.19, "C123": -0.09, "C124": -0.16}, "gap_eV": {"r²SCAN+rVV10": 1.46, "HSE06-D3(BJ)": 2.36}, "dipole_e_Å": 0.23}, {"state": "the path's end", "is": "a minimum", "energy_eV": -0.51, "lengths_Å": {"H116–C122": 1.09, "Mo118–O115": 2.07, "O115–H116": 2.23, "Mo118–C119": 2.53, "Mo118–C120": 2.84, "Mo118–C122": 3.06, "Mo118–C123": 2.64, "Mo118–C124": 2.44}, "bonded_neighbours_Å": {"O115": "Ti100 1.73, Mo118 2.07", "H116": "C122 1.09", "Mo118": "N136 1.82, C132 1.97, C134 1.98, C124 2.44, C119 2.53, C123 2.64, O115 2.07", "C119": "H125 1.08, C120 1.37, C124 1.46, Mo118 2.53", "C120": "C119 1.37, C121 1.48, C122 1.50", "C122": "H116 1.09, H129 1.10, C120 1.50, C123 1.50", "C123": "H130 1.08, C124 1.37, C122 1.50, Mo118 2.64", "C124": "H131 1.08, C123 1.37, C119 1.46, Mo118 2.44"}, "bader_charges_e": {"O115": -1.09, "H116": 0.09, "Mo118": 1.65, "C119": -0.13, "C120": -0.05, "C122": 0.0, "C123": -0.12, "C124": -0.12}, "gap_eV": {"r²SCAN+rVV10": 1.55, "HSE06-D3(BJ)": 2.43}, "dipole_e_Å": 0.41}, {"state": "the surface after the step", "is": "a minimum", "lengths_Å": {"Mo118–O115": 2.01}, "bonded_neighbours_Å": {"O115": "Ti100 1.75, Mo118 2.01", "Mo118": "N136 1.82, C134 1.93, C132 1.97, O115 2.01, O102 2.33"}, "bader_charges_e": {"O115": -1.11, "Mo118": 1.7}, "gap_eV": {"r²SCAN+rVV10": 1.49, "HSE06-D3(BJ)": 2.43}, "band_edges_from_the_vacuum_eV": {"r²SCAN+rVV10": {"highest_filled": -6.46, "lowest_empty": -4.97}, "HSE06-D3(BJ)": {"highest_filled": -6.93, "lowest_empty": -4.5}}, "dipole_e_Å": 0.02, "other_bonds_since_the_reactants": "O102–Mo118 formed"}, {"state": "the leaving gas", "is": "a molecule of C₆H₈", "lengths_Å": {"H116–C122": 1.1}, "bonded_neighbours_Å": {"H116": "C122 1.10", "C119": "H125 1.08, C120 1.35, C124 1.46", "C120": "C119 1.35, C121 1.49, C122 1.50", "C122": "H129 1.10, H116 1.10, C123 1.50, C120 1.50", "C123": "H130 1.08, C124 1.35, C122 1.50", "C124": "H131 1.08, C123 1.35, C119 1.46"}, "bader_charges_e": {"H116": 0.02, "C119": -0.04, "C120": -0.03, "C122": 0.01, "C123": -0.05, "C124": -0.04}, "homo_lumo_gap_eV": {"r²SCAN+rVV10": 3.97, "HSE06-D3(BJ)": 4.78}}], "vibrations_at_its_top": {"method": "r²SCAN+rVV10, harmonic, with imaginary wavenumbers written as negative", "moving_atoms": "C8H8MoNO4", "zero_point_energy_less_the_reactants_eV": -0.1, "wavenumbers_per_cm": [3215, 3199, 3192, 3162, 3106, 3063, 3008, 2049, 1957, 1800, 1527, 1486, 1470, 1455, 1408, 1392, 1378, 1354, 1251, 1223, 1107, 1090, 1040, 1028, 1005, 991, 936, 922, 880, 845, 823, 787, 745, 678, 673, 649, 635, 610, 607, 588, 511, 489, 473, 465, 458, 426, 337, 329, 291, 260, 176, 128, 120, 111, 107, 96, 87, 79, 69, 59, 56, 48, 38, 33, 21, -1017]}, "positions_Å": {"saddle 2": "Ti100 -0.47 8.34 15.27; O115 -1.25 9.40 16.51; H116 -2.34 10.00 16.31; Mo118 -1.24 9.44 18.61; C119 -2.73 11.52 18.63; C120 -2.74 11.77 17.26; C121 -2.10 12.91 16.55; C122 -3.44 10.69 16.60; C123 -3.96 9.84 17.65; C124 -3.53 10.34 18.87; H125 -2.31 12.16 19.38; H126 -1.33 13.39 17.16; H127 -2.85 13.67 16.31; H128 -1.67 12.60 15.60; H129 -3.91 10.79 15.63; H130 -4.56 8.95 17.50; H131 -3.82 9.96 19.85; C132 -0.91 7.51 18.74; O133 -0.72 6.38 18.86; C134 0.68 9.66 18.46; O135 1.82 9.79 18.31; N136 -1.15 9.54 20.42; O137 -1.07 9.61 21.58", "the surface after the step": "Ti100 -0.44 8.37 15.29; O102 1.19 11.54 15.76; O115 -0.84 9.58 16.49; Mo118 -0.03 10.99 17.67; C132 -1.24 10.53 19.16; O133 -1.92 10.29 20.05; C134 1.39 10.28 18.78; O135 2.21 9.85 19.45; N136 0.24 12.60 18.48; O137 0.30 13.64 19.00"}}, {"sort": "loss of its CO to the gas", "equation": "Mo(MeCp)(CO)₂(NO) → Mo(MeCp)(CO)(NO)* + CO", "reacting_bonds": {"where_the_path's_search_began": "at an OH bonded to one Ti", "bonds_to_form": ["Mo118–O115"], "bonds_to_break": ["Mo118–C132"]}, "outcome": "One saddle was found on the path. The product has a lower form, which a learned potential found and DFT relaxed, and the way to it wasn't calculated.", "values": [{"quantity": "barrier, from the bound molecule to the highest saddle", "eV": {"r²SCAN+rVV10": 1.35, "HSE06-D3(BJ)": 1.48, "optB88-vdW": 1.42, "rev-vdW-DF2": 1.39}, "agreement": "The slab's 4 methods with dispersion span 0.13 eV, or 10% of r²SCAN+rVV10's value."}, {"quantity": "energy of the highest saddle, from the reactants apart", "eV": {"r²SCAN+rVV10": 0.34, "HSE06-D3(BJ)": 0.28, "optB88-vdW": 0.3, "rev-vdW-DF2": 0.58}, "agreement": "The slab's 4 methods with dispersion agree on the sign, and span 0.30 eV, or 88% of r²SCAN+rVV10's value."}, {"quantity": "reaction energy with all the products on the surface, from the reactants apart", "eV": {"r²SCAN+rVV10": 0.22, "HSE06-D3(BJ)": 0.09, "optB88-vdW": 0.18, "rev-vdW-DF2": 0.46}, "agreement": "The slab's 4 methods with dispersion agree on the sign, and span 0.37 eV, or 168% of r²SCAN+rVV10's value."}, {"quantity": "reaction energy with the by-product in the gas, from the reactants apart", "eV": {"r²SCAN+rVV10": 0.35, "HSE06-D3(BJ)": 0.23, "optB88-vdW": 0.34, "rev-vdW-DF2": 0.57}, "agreement": "The slab's 4 methods with dispersion agree on the sign, and span 0.34 eV, or 97% of r²SCAN+rVV10's value."}, {"quantity": "the same, with the product in its settled form", "eV": {"r²SCAN+rVV10": 0.21, "HSE06-D3(BJ)": 0.07, "optB88-vdW": 0.18, "rev-vdW-DF2": 0.43}, "agreement": "The slab's 4 methods with dispersion agree on the sign, and span 0.36 eV, or 171% of r²SCAN+rVV10's value."}, {"quantity": "desorption energy of the by-product, which includes the surface's relaxation afterwards, with no barrier searched for", "eV": {"r²SCAN+rVV10": 0.13, "HSE06-D3(BJ)": 0.14, "optB88-vdW": 0.15, "rev-vdW-DF2": 0.11}, "agreement": "The slab's 4 methods with dispersion agree on the sign, and span 0.04 eV, or 31% of r²SCAN+rVV10's value."}], "states": [{"state": "the saddle", "is": "a saddle", "energy_eV": 0.34, "lengths_Å": {"Mo118–O115": 2.09, "Mo118–C132": 2.75}, "angles_deg": {"C132–Mo118–O115": 154}, "imaginary_wavenumber_per_cm": 137, "bonded_neighbours_Å": {"O115": "H116 0.96, Ti100 2.02, Mo118 2.09", "Mo118": "N136 1.83, C134 1.95, C122 2.32, C123 2.32, C120 2.40, C124 2.42, C119 2.44, O115 2.09", "C132": "O133 1.13"}, "bader_charges_e": {"O115": -1.16, "Mo118": 1.7, "C132": 1.12}, "gap_eV": {"r²SCAN+rVV10": 1.31, "HSE06-D3(BJ)": 2.33}, "dipole_e_Å": 0.98, "other_bonds_since_the_reactants": "Ti100–N136 and Ti100–O137 formed"}, {"state": "the path's end", "is": "a minimum", "energy_eV": 0.22, "lengths_Å": {"Mo118–O115": 2.09, "Mo118–C132": 3.66}, "bonded_neighbours_Å": {"O115": "H116 0.96, Ti100 2.02, Mo118 2.09", "Mo118": "N136 1.81, C134 1.96, C123 2.29, C122 2.29, C120 2.38, C124 2.39, C119 2.42, O115 2.09", "C132": "O133 1.13"}, "bader_charges_e": {"O115": -1.17, "Mo118": 1.67, "C132": 1.19}, "gap_eV": {"r²SCAN+rVV10": 1.14, "HSE06-D3(BJ)": 2.19}, "dipole_e_Å": 0.92, "other_bonds_since_the_reactants": "Ti100–N136 and Ti100–O137 formed"}, {"state": "the surface after the step", "is": "a minimum", "lengths_Å": {"Mo118–O115": 2.1}, "bonded_neighbours_Å": {"O115": "H116 0.96, Ti100 2.02, Mo118 2.10", "Mo118": "N136 1.81, C134 1.96, C123 2.28, C122 2.29, C124 2.39, C120 2.39, C119 2.42, O115 2.10"}, "bader_charges_e": {"O115": -1.17, "Mo118": 1.66}, "gap_eV": {"r²SCAN+rVV10": 1.14, "HSE06-D3(BJ)": 2.19}, "band_edges_from_the_vacuum_eV": {"r²SCAN+rVV10": {"highest_filled": -4.93, "lowest_empty": -3.79}, "HSE06-D3(BJ)": {"highest_filled": -5.47, "lowest_empty": -3.28}}, "dipole_e_Å": 0.97, "other_bonds_since_the_reactants": "Ti100–N136 and Ti100–O137 formed"}, {"state": "the settled product", "bonded_neighbours_Å": {"O115": "H116 0.96, Ti100 2.02, Mo118 2.09", "Mo118": "N136 1.81, C134 1.96, C124 2.27, C123 2.28, C122 2.37, C119 2.40, C120 2.46, O115 2.09"}, "bader_charges_e": {"O115": -1.17, "Mo118": 1.66}, "gap_eV": {"r²SCAN+rVV10": 1.14, "HSE06-D3(BJ)": 2.2}, "dipole_e_Å": 0.87}]}, {"sort": "scission of its Mo–MeCp bond", "equation": "Mo(MeCp)(CO)₂(NO) → Mo(CO)₂(NO)* + MeCp*", "reacting_bonds": {"where_the_path's_search_began": "with the molecule's Mo brought to an OH bonded to one Ti, and its C to a Ti atom bonded to five O", "bonds_to_form": ["Mo118–O115", "C120–Ti28"], "bonds_to_break": ["Mo118–C119", "Mo118–C120", "Mo118–C122", "Mo118–C123", "Mo118–C124"]}, "outcome": "Three saddles were found on the path. Another proposed path has a saddle 0.41 eV lower in r²SCAN+rVV10, but was passed over, as its product was poorer or its other stages higher or not found. The product has a lower form, which a learned potential found and DFT relaxed, and the way to it wasn't calculated. The reaction energy is that form's.", "doubts": ["Some of these results are doubtful; see the notes after them."], "values": [{"quantity": "barrier, from the bound molecule to the highest saddle", "eV": {"r²SCAN+rVV10": 1.86, "HSE06-D3(BJ)": 2.0, "optB88-vdW": 1.84, "rev-vdW-DF2": 1.78}, "agreement": "The slab's 4 methods with dispersion span 0.22 eV, or 12% of r²SCAN+rVV10's value."}, {"quantity": "energy of the highest saddle, from the reactants apart", "eV": {"r²SCAN+rVV10": 0.85, "HSE06-D3(BJ)": 0.8, "optB88-vdW": 0.72, "rev-vdW-DF2": 0.97}, "agreement": "The slab's 4 methods with dispersion agree on the sign, and span 0.25 eV, or 29% of r²SCAN+rVV10's value."}, {"quantity": "reaction energy with all the products on the surface, from the reactants apart", "eV": {"r²SCAN+rVV10": -0.32, "HSE06-D3(BJ)": -0.33, "optB88-vdW": -0.38, "rev-vdW-DF2": -0.04}, "agreement": "The slab's 4 methods with dispersion agree on the sign, and span 0.34 eV, or 106% of r²SCAN+rVV10's value."}], "notes": ["HSE06-D3(BJ)'s values are less sure, since the program warned of saddle 1 (dispersion reference change)."], "states": [{"state": "saddle 3", "is": "a saddle", "energy_eV": 0.85, "lengths_Å": {"Mo118–O115": 2.08, "C120–Ti28": 2.46, "Mo118–C119": 4.87, "Mo118–C120": 3.96, "Mo118–C122": 2.7, "Mo118–C123": 3.19, "Mo118–C124": 4.5}, "angles_deg": {"C119–Mo118–O115": 82, "C120–Mo118–O115": 88, "C122–Mo118–O115": 77, "C123–Mo118–O115": 64, "C124–Mo118–O115": 72, "Mo118–C120–Ti28": 90}, "imaginary_wavenumber_per_cm": 44, "bonded_neighbours_Å": {"Ti28": "O38 1.82, O89 1.90, O102 2.06, O112 2.07, C123 2.38, C122 2.38, C124 2.42, C119 2.44, C120 2.46", "O115": "H116 0.97, Mo118 2.08, Ti100 2.13", "Mo118": "N136 1.80, C134 1.95, C132 1.96, O115 2.08, H129 2.12", "C119": "H125 1.08, C120 1.41, C124 1.41, Ti28 2.44", "C120": "C119 1.41, C122 1.42, C121 1.49, Ti28 2.46", "C122": "H129 1.10, C120 1.42, C123 1.42, Ti28 2.38", "C123": "H130 1.08, C124 1.40, C122 1.42, Ti28 2.38", "C124": "H131 1.08, C123 1.40, C119 1.41, Ti28 2.42"}, "bader_charges_e": {"Ti28": 2.21, "O115": -1.25, "Mo118": 1.63, "C119": -0.12, "C120": -0.08, "C122": -0.22, "C123": -0.14, "C124": -0.1, "sum over the atoms from the gas": 0.36}, "gap_eV": {"r²SCAN+rVV10": 2.53, "HSE06-D3(BJ)": 3.51}, "dipole_e_Å": 0.94, "other_bonds_since_the_reactants": "Mo118–H129 formed, and O14–Ti28 parted"}, {"state": "the settled product", "bonded_neighbours_Å": {"Ti28": "O38 1.83, O89 1.93, O102 2.06, O112 2.08, C123 2.36, C122 2.37, C124 2.38, C119 2.39, C120 2.39", "O115": "H116 0.96, Ti100 2.01, Mo118 2.16", "Mo118": "N136 1.79, C134 1.96, C132 1.99, O115 2.16, O71 2.20, O35 2.45", "C119": "H125 1.08, C124 1.41, C120 1.42, Ti28 2.39", "C120": "C119 1.42, C122 1.42, C121 1.49, Ti28 2.39", "C122": "H129 1.08, C123 1.41, C120 1.42, Ti28 2.37", "C123": "H130 1.08, C122 1.41, C124 1.42, Ti28 2.36", "C124": "H131 1.08, C119 1.41, C123 1.42, Ti28 2.38"}, "bader_charges_e": {"Ti28": 2.19, "O115": -1.22, "Mo118": 1.74, "C119": -0.13, "C120": -0.11, "C122": -0.14, "C123": -0.14, "C124": -0.12}, "gap_eV": {"r²SCAN+rVV10": 1.69, "HSE06-D3(BJ)": 2.66}, "dipole_e_Å": 0.61}], "notes_on_the_results": {"doubts": ["At saddle 3 none of the step's own bonds is clearly forming or breaking: each is either well beyond a bond's length or little changed by the unstable mode, in which Mo118 moves most. So it's either a very loose saddle or that of another motion on the way, such as a group's turning. Values that rest on it are this path's, and a better path may lie lower."]}}], "rates": {"about": "Rates are by transition-state theory, from each named method's energies on r²SCAN+rVV10's structures, with a value for each temperature. The spread is the range of the methods' logarithms. rev-vdW-DF2 and optB88-vdW are close kin, so their agreement shows little. Gases are ideal, with their translation, rigid rotation, symmetry number and spin. Calculated vibrations are r²SCAN+rVV10's harmonic ones, of the whole molecule and of the surface's light atoms that it engages. A small imaginary one counts as real, and any under 50 cm⁻¹ is raised to that. Estimated vibrations come from a rule of ours, which turns a gas's rigid motions into soft vibrations and is fitted to calculated ones, so their prefactors are only typical ones. On 919 calculated states, most of them outside that fit, it misses the free energy's thermal part by 12% on average (about 13-fold in a rate at 280 °C), and by far more with bulky ligands, so it's shifted to match a like calculated state where there is one. Every site is taken to cover 0.2 nm², to match the calculated one, to ignore its neighbours and to trap each molecule that strikes it while it's empty. Desorption follows from that by detailed balance. “At once” marks a constant over kT/h, about 10¹³ s⁻¹, where this theory fails and no spread is given. A reaction's rate is how fast an unreacted site is converted for good, if that were its only reaction. A product can fall back until its by-product leaves, or until a further step uses it up, which is assumed to take a second. Only the time that a site spends unreacted is counted, so a rate can exceed that step's. The rate includes the wait for a molecule, so it can't exceed the collisions, and methods that all reach that limit may still differ on the barrier. Tunnelling, other conformers and a weakly bound molecule's free gliding are left out, so the spread isn't the whole error. These are single steps on an ideal face, and not rates of growth.", "celsius": [150, 250, 350, 450], "gas_pressure_Pa": 10, "log10_collisions_with_a_site_per_second": [4.2, 4.2, 4.1, 4.1], "the_whole_molecule": {"vibrations": "calculated", "entropy_of_adsorption_J_per_mol_K_at_250_C_and_1_bar": -197, "desorption": {"log10_prefactor_per_second_at_250_C": 18.2, "arrhenius_activation_energy_eV_at_250_C": {"r²SCAN+rVV10": 0.9, "rev-vdW-DF2": 0.69, "optB88-vdW": 1.01, "HSE06-D3(BJ)": 1.09, "ωB97M-V": 1.03}, "log10_rate_constant_per_second": {"r²SCAN+rVV10": [7.4, 9.5, 10.9, 11.9], "rev-vdW-DF2": [9.9, 11.5, 12.6, "at once"], "optB88-vdW": [6.2, 8.5, 10.0, 11.1], "HSE06-D3(BJ)": [5.2, 7.7, 9.3, 10.5], "ωB97M-V": [5.9, 8.3, 9.9, 11.0], "spread": [4.7, 3.8, 3.3, null]}}, "log10_share_of_sites_taken_if_it_did_not_react": {"r²SCAN+rVV10": [-3.2, -5.4, -6.8, -7.8], "rev-vdW-DF2": [-5.7, -7.4, -8.5, -9.2], "optB88-vdW": [-2.0, -4.3, -5.9, -7.1], "HSE06-D3(BJ)": [-1.0, -3.5, -5.2, -6.4], "ωB97M-V": [-1.7, -4.1, -5.7, -6.9], "spread": [4.7, 3.9, 3.3, 2.8]}}, "reactions": [{"equation": "O–H* + Mo(MeCp)(CO)₂(NO) → O–Mo(CO)₂(NO)* + MeCpH", "vibrations": "calculated", "over_its_transition_state_from_the_bound_molecule": {"log10_prefactor_per_second_at_250_C": 12.8, "arrhenius_activation_energy_eV_at_250_C": {"r²SCAN+rVV10": 0.96, "rev-vdW-DF2": 0.9, "optB88-vdW": 0.89, "HSE06-D3(BJ)": 1.07}, "log10_rate_constant_per_second": {"r²SCAN+rVV10": [1.3, 3.5, 5.0, 6.1], "rev-vdW-DF2": [2.0, 4.1, 5.5, 6.5], "optB88-vdW": [2.2, 4.2, 5.6, 6.6], "HSE06-D3(BJ)": [0.1, 2.5, 4.2, 5.4], "spread": [2.1, 1.7, 1.4, 1.2]}}, "log10_reverse_rate_constant_per_second": {"r²SCAN+rVV10": [7.5, 8.5, 9.2, 9.8], "rev-vdW-DF2": [7.1, 8.2, 9.0, 9.6], "optB88-vdW": [6.6, 7.8, 8.6, 9.2], "HSE06-D3(BJ)": [7.6, 8.6, 9.3, 9.8], "spread": [1.0, 0.8, 0.7, 0.6]}, "desorption_of_its_by_product": {"log10_prefactor_per_second_at_250_C": 17.3, "arrhenius_activation_energy_eV_at_250_C": {"r²SCAN+rVV10": 1.01, "rev-vdW-DF2": 0.92, "optB88-vdW": 1.1, "HSE06-D3(BJ)": 1.02}, "log10_rate_constant_per_second": {"r²SCAN+rVV10": [5.3, 7.6, 9.1, 10.2], "rev-vdW-DF2": [6.4, 8.5, 9.9, 10.9], "optB88-vdW": [4.2, 6.7, 8.4, 9.6], "HSE06-D3(BJ)": [5.2, 7.5, 9.1, 10.2], "spread": [2.2, 1.8, 1.5, 1.3]}}, "log10_chance_that_a_colliding_molecule_reacts_before_it_leaves": {"r²SCAN+rVV10": [-8.4, -7.0, -6.3, -5.9], "rev-vdW-DF2": [-8.7, -7.7, -7.2, -6.9], "optB88-vdW": [-6.3, -5.3, -4.8, -4.7], "HSE06-D3(BJ)": [-7.5, -6.3, -5.6, -5.3], "spread": [2.4, 2.4, 2.4, 2.2]}, "log10_rate_per_site_per_second_if_it_were_the_only_reaction": {"r²SCAN+rVV10": [-4.2, -2.8, -2.1, -1.8], "rev-vdW-DF2": [-4.5, -3.5, -3.1, -2.8], "optB88-vdW": [-2.1, -1.2, -0.7, -0.6], "HSE06-D3(BJ)": [-3.3, -2.1, -1.5, -1.3], "spread": [2.4, 2.3, 2.4, 2.2]}}, {"equation": "Mo(MeCp)(CO)₂(NO) → Mo(MeCp)(CO)(NO)* + CO", "vibrations": "calculated and estimated", "over_its_transition_state_from_the_bound_molecule": {"log10_prefactor_per_second_at_250_C": 12.1, "log10_rate_constant_per_second": {"r²SCAN+rVV10": [-4.0, -0.9, 1.2, 2.7], "rev-vdW-DF2": [-4.4, -1.3, 0.9, 2.4], "optB88-vdW": [-4.8, -1.6, 0.6, 2.2], "HSE06-D3(BJ)": [-5.5, -2.2, 0.1, 1.8], "spread": [1.5, 1.3, 1.1, 0.9]}}, "log10_rate_per_site_per_second_if_it_were_the_only_reaction": {"r²SCAN+rVV10": [-7.2, -6.2, -5.6, -5.1], "rev-vdW-DF2": [-10.1, -8.6, -7.6, -6.8], "optB88-vdW": [-6.8, -5.9, -5.3, -4.8], "HSE06-D3(BJ)": [-6.5, -5.7, -5.1, -4.7], "spread": [3.6, 2.9, 2.5, 2.1]}}, {"equation": "Mo(MeCp)(CO)₂(NO) → Mo(CO)₂(NO)* + MeCp*", "note": "By r²SCAN+rVV10 at 250 °C its product mostly falls back, so its rate rests on the assumed further step, and would be higher if that is quicker.", "vibrations": "calculated and estimated", "over_its_transition_state_from_the_bound_molecule": {"log10_prefactor_per_second_at_250_C": 12.8, "log10_rate_constant_per_second": {"r²SCAN+rVV10": [-8.5, -4.5, -1.7, 0.3], "rev-vdW-DF2": [-7.5, -3.6, -1.0, 0.9], "optB88-vdW": [-8.2, -4.2, -1.5, 0.5], "HSE06-D3(BJ)": [-10.2, -5.8, -2.8, -0.6], "spread": [2.7, 2.2, 1.8, 1.5]}}, "log10_rate_per_site_per_second_if_it_were_the_only_reaction": {"r²SCAN+rVV10": [-11.8, -11.2, -11.7, -12.1], "rev-vdW-DF2": [-13.8, -13.9, -14.0, -14.0], "optB88-vdW": [-10.3, -10.6, -11.2, -11.7], "HSE06-D3(BJ)": [-11.2, -11.1, -11.6, -12.0], "spread": [3.5, 3.3, 2.8, 2.3]}}]}, "notes_on_the_results": {"doubts": ["This is one patch of 1.5 nm² of one glass, whose sites differ from each other and from other patches'. It has a hollow about 5 Å deep. In r²SCAN+rVV10 its three water molecules gain 1.35, 1.05 and 0.44 eV in turn, so the last is too weakly bound to stay even in moist air, and the second would probably desorb in a hot, dry reactor.", "D3's coefficients for Mo switch near these structures, by a step of about 0.08 eV for each such atom, so HSE06-D3(BJ)'s values are less sure."]}, "run_times": ["placing of the adsorbate's starts, by geometry alone: 5 s on 4 vCPUs (Intel Xeon).", "relaxations with a learned potential, and not DFT, 2 runs (137 atoms): 3 to 51 s each on one shared H100.", "anneals by molecular dynamics, and relaxations with a learned potential, and not DFT, 4 runs (123 to 137 atoms): 38 to 63 s each on one shared H100.", "search for poses with the learned potential PET-MAD-S 1.6.0 and D3 (137 atoms): 1,838 s on 16 vCPUs (Intel Xeon).", "r²SCAN+rVV10 relaxation, with the learned potential PET-MAD choosing the steps, 17 runs (117 to 137 atoms): 49 to 401 s each on 16 vCPUs (AMD EPYC, Intel Xeon).", "r²SCAN+rVV10 single point, with a search for lower electronic states, 26 runs (117 to 137 atoms): 99 to 907 s each on 16 vCPUs (AMD EPYC, Intel Xeon).", "r²SCAN+rVV10 relaxation of a molecule in the DFT code, with the learned potential PET-MAD choosing the steps (20 atoms): 102 s on 16 vCPUs (Intel Xeon).", "r²SCAN+rVV10 single point of a molecule in the DFT code, with a search for lower electronic states (20 atoms): 65 s on 16 vCPUs (AMD EPYC).", "search for the step's paths with the learned potential PET-MAD and D3(BJ), 3 runs (137 atoms): 2,743 to 8,199 s each on 32 vCPUs (AMD EPYC, Intel Xeon).", "first guesses at the step's saddles with the learned potential PET-MAD and D3(BJ), 3 runs (137 atoms): 413 to 507 s each on 16 vCPUs (AMD EPYC, Intel Xeon).", "searches for saddles and their ends with a learned potential, and not DFT, 9 runs (137 atoms): 25 to 513 s each on one shared H100.", "turning groups about their bonds, with no energies, 3 runs: 2 s each on 4 vCPUs (AMD EPYC).", "checks of the proposed structures with the learned potential PET-MAD and D3(BJ), 3 runs (137 atoms): 582 to 2,252 s each on 8 vCPUs (AMD EPYC, Intel Xeon).", "r²SCAN+rVV10 search for saddles and their ends in the DFT code, with the learned potential PET-MAD choosing the steps, 3 runs (137 atoms): 2,532 to 3,387 s each on 32 vCPUs (AMD EPYC, Intel Xeon).", "r²SCAN+rVV10 relaxation of a molecule in the DFT code, with the learned potential PET-MAD choosing the steps, 2 runs (2 to 14 atoms): 12 to 111 s each on 8 vCPUs (AMD EPYC, Intel Xeon).", "r²SCAN+rVV10 single point of a molecule in the DFT code, with a search for lower electronic states, 2 runs (2 to 14 atoms): 14 to 171 s each on 8 vCPUs (AMD EPYC, Intel Xeon).", "rev-vdW-DF2 single point, with a search for lower electronic states, 4 runs (117 to 137 atoms): 51 to 232 s each on 16 vCPUs (AMD EPYC, Intel Xeon).", "optB88-vdW single point, with a search for lower electronic states, 4 runs (117 to 137 atoms): 52 to 138 s each on 16 vCPUs (AMD EPYC, Intel Xeon).", "HSE06-D3(BJ) single point, with a search for lower electronic states, 3 runs (135 to 137 atoms): 1,027 to 1,587 s each on 16 vCPUs (AMD EPYC, Intel Xeon).", "rev-vdW-DF2 single point of a molecule in the DFT code, with a search for lower electronic states (20 atoms): 19 s on 16 vCPUs (AMD EPYC).", "optB88-vdW single point of a molecule in the DFT code, with a search for lower electronic states (20 atoms): 22 s on 16 vCPUs (AMD EPYC).", "HSE06-D3(BJ) single point of a molecule in the DFT code, with a search for lower electronic states (20 atoms): 12 s on one H100.", "rev-vdW-DF2 single point of a molecule in the DFT code, with a search for lower electronic states, 2 runs (2 to 14 atoms): 14 to 28 s each on 8 vCPUs (AMD EPYC, Intel Xeon).", "optB88-vdW single point of a molecule in the DFT code, with a search for lower electronic states, 2 runs (2 to 14 atoms): 15 to 29 s each on 8 vCPUs (AMD EPYC, Intel Xeon).", "HSE06-D3(BJ) single point of a molecule in the DFT code, with a search for lower electronic states, 2 runs (2 to 14 atoms): 14 to 123 s each on 8 vCPUs (Intel Xeon).", "HSE06-D3(BJ) single point, with a search for lower electronic states (117 atoms): 23 s on one H200.", "rev-vdW-DF2 single points on 4 structures in the DFT code, with a search for lower electronic states (137 atoms): 283 s on 16 vCPUs (AMD EPYC).", "optB88-vdW single points on 4 structures in the DFT code, with a search for lower electronic states (137 atoms): 675 s on 16 vCPUs (Intel Xeon).", "HSE06-D3(BJ) single points on 4 structures in the DFT code, with a search for lower electronic states (137 atoms): 3,031 s on 16 vCPUs (AMD EPYC).", "r²SCAN+rVV10 search for saddles and their ends in the DFT code, with the learned potential PET-MAD choosing the steps, 2 runs (137 atoms): 1,568 to 8,685 s each on 16 vCPUs (AMD EPYC, Intel Xeon).", "rev-vdW-DF2 single points on 5 structures in the DFT code, with a search for lower electronic states, 2 runs (137 atoms): 365 to 709 s each on 16 vCPUs (AMD EPYC, Intel Xeon).", "optB88-vdW single points on 5 structures in the DFT code, with a search for lower electronic states, 2 runs (137 atoms): 492 to 799 s each on 16 vCPUs (Intel Xeon).", "HSE06-D3(BJ) single points on 5 structures in the DFT code, with a search for lower electronic states, 2 runs (137 atoms): 3,298 to 6,755 s each on 16 vCPUs (AMD EPYC, Intel Xeon).", "a run of the DFT code that needed more memory, 2 runs (137 atoms): 607 to 1,340 s each on 16 vCPUs (AMD EPYC).", "ωB97M-V single point, with a search for lower electronic states, 2 runs (137 atoms): 2,035 to 3,468 s each on 32 vCPUs (AMD EPYC, Intel Xeon).", "r²SCAN+rVV10 force constants by finite differences in the DFT code, 17 runs (20 to 137 atoms): 159 to 4,856 s each on 16 vCPUs (AMD EPYC, Intel Xeon).", "ωB97M-V single point, with a search for lower electronic states (117 atoms): 44 s on one H200.", "ωB97M-V single point of a molecule in the DFT code, with a search for lower electronic states (20 atoms): 24 s on one H100.", "r²SCAN+rVV10 force constants by finite differences in the DFT code (14 atoms): 322 s on 8 vCPUs (AMD EPYC)."]}